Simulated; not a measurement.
{"series": "C crossing amorphous W–N", "what_changes": "the share of N", "about": "These values are gathered from the members' own records, and the series may have further members that aren't given here. A pair of members is compared in the methods that have both. The methods disagree on it if two put it in opposite orders, each by more than any stated margin, and it's otherwise too close to tell if one is within that margin. Signs are counted likewise. A percentage is null where the mean size is within the margin. Agreement between methods doesn't show that they're right.", "quantities": [{"quantity": "the solution energy at a cell's lowest site, from the element's gas (or diamond, or α-boron), in eV", "methods_and_checks": ["Plane-wave PAW DFT in VASP 6.6.1, as means over periodic cells of 100 to 120 atoms that learned potentials quenched. The learned potential PET-MAD-S 1.6 mapped the guest's sites and hops. r²SCAN chose among them, and relaxed the lowest site and the highest saddle. PBEsol and RPBE are single points on those structures, scaled to their own volumes of the host, and may themselves prefer others. No value includes vibrations, and the search can miss a lower site or chain. Between the cells of one glass, the activation energy of diffusion has a standard deviation of about 15%. The solution energy's is 0.06 eV for H in alloys and 0.2 eV in nitrides and carbides (of a typical 0.4 eV), 0.2 to 0.3 eV for N, O and F (about 10%), 0.3 to 0.4 eV for B, C and Cl (35 to 50%), and 0.2, 0.45 and 0.7 eV for He, S and Ar (about 20%). Br's is 0.7 eV, as large as its typical value. A smaller difference between two hosts may be chance. This sort of case hasn't been checked against measurements. For H in metallic glasses, the same calculation mostly gave barriers that were too high, by 30 to 80%, and too low a D."], "members": [{"member": "amorphous W₄N", "note": "Its record lists doubts.", "r²SCAN": -0.84, "PBEsol": -0.93, "RPBE": -0.77}, {"member": "amorphous W₂N", "note": "Its record lists doubts.", "r²SCAN": -0.96, "PBEsol": -1.05, "RPBE": -0.93}, {"member": "amorphous WN", "note": "Its record lists doubts.", "r²SCAN": 0.01, "PBEsol": 0.12, "RPBE": 0.06}], "agreement": {"margin": 0.05, "all methods": {"on_each_member's_sign": {"agree": 2, "disagree": 0, "too_close_to_tell": 1}, "on_each_pair's_order": {"agree": 3, "disagree": 0}}, "PBEsol against r²SCAN": {"on_each_member's_sign": {"agree": 2, "disagree": 0, "too_close_to_tell": 1}, "on_each_pair's_order": {"agree": 3, "disagree": 0}, "mean_difference": -0.0233, "mean_absolute_difference_as_percent_of_the_mean_size": 16.0, "mean_absolute_difference_in_changes_between_members_as_percent_of_their_mean_size": 20.6}, "RPBE against r²SCAN": {"on_each_member's_sign": {"agree": 2, "disagree": 0, "too_close_to_tell": 1}, "on_each_pair's_order": {"agree": 3, "disagree": 0}, "mean_difference": 0.05, "mean_absolute_difference_as_percent_of_the_mean_size": 8.3, "mean_absolute_difference_in_changes_between_members_as_percent_of_their_mean_size": 4.1}}}, {"quantity": "the activation energy of permeation: the highest saddle on the lowest endless chain, from the element's gas (or diamond, or α-boron), in eV", "methods_and_checks": ["Plane-wave PAW DFT in VASP 6.6.1, as means over periodic cells of 100 to 120 atoms that learned potentials quenched. The learned potential PET-MAD-S 1.6 mapped the guest's sites and hops. r²SCAN chose among them, and relaxed the lowest site and the highest saddle. PBEsol and RPBE are single points on those structures, scaled to their own volumes of the host, and may themselves prefer others. No value includes vibrations, and the search can miss a lower site or chain. Between the cells of one glass, the activation energy of diffusion has a standard deviation of about 15%. The solution energy's is 0.06 eV for H in alloys and 0.2 eV in nitrides and carbides (of a typical 0.4 eV), 0.2 to 0.3 eV for N, O and F (about 10%), 0.3 to 0.4 eV for B, C and Cl (35 to 50%), and 0.2, 0.45 and 0.7 eV for He, S and Ar (about 20%). Br's is 0.7 eV, as large as its typical value. A smaller difference between two hosts may be chance. This sort of case hasn't been checked against measurements. For H in metallic glasses, the same calculation mostly gave barriers that were too high, by 30 to 80%, and too low a D."], "members": [{"member": "amorphous W₄N", "note": "Its record lists doubts.", "PBEsol": 1.54, "RPBE": 1.49}, {"member": "amorphous W₂N", "note": "Its record lists doubts.", "r²SCAN": 2.04, "PBEsol": 1.97, "RPBE": 1.91}, {"member": "amorphous WN", "note": "Its record lists doubts.", "r²SCAN": 3.52, "PBEsol": 3.35, "RPBE": 3.21}]}, {"quantity": "the activation energy of diffusion: the highest saddle on the lowest endless chain, over the lowest site, in eV", "methods_and_checks": ["Plane-wave PAW DFT in VASP 6.6.1, as means over periodic cells of 100 to 120 atoms that learned potentials quenched. The learned potential PET-MAD-S 1.6 mapped the guest's sites and hops. r²SCAN chose among them, and relaxed the lowest site and the highest saddle. PBEsol and RPBE are single points on those structures, scaled to their own volumes of the host, and may themselves prefer others. No value includes vibrations, and the search can miss a lower site or chain. Between the cells of one glass, the activation energy of diffusion has a standard deviation of about 15%. The solution energy's is 0.06 eV for H in alloys and 0.2 eV in nitrides and carbides (of a typical 0.4 eV), 0.2 to 0.3 eV for N, O and F (about 10%), 0.3 to 0.4 eV for B, C and Cl (35 to 50%), and 0.2, 0.45 and 0.7 eV for He, S and Ar (about 20%). Br's is 0.7 eV, as large as its typical value. A smaller difference between two hosts may be chance. This sort of case hasn't been checked against measurements. For H in metallic glasses, the same calculation mostly gave barriers that were too high, by 30 to 80%, and too low a D."], "members": [{"member": "amorphous W₄N", "note": "Its record lists doubts.", "r²SCAN": 2.41, "PBEsol": 2.47, "RPBE": 2.26}, {"member": "amorphous W₂N", "note": "Its record lists doubts.", "r²SCAN": 3.0, "PBEsol": 3.02, "RPBE": 2.84}, {"member": "amorphous WN", "note": "Its record lists doubts.", "r²SCAN": 3.51, "PBEsol": 3.24, "RPBE": 3.15}], "agreement": {"margin": 0.05, "all methods": {"on_each_member's_sign": {"agree": 3, "disagree": 0}, "on_each_pair's_order": {"agree": 3, "disagree": 0}}, "PBEsol against r²SCAN": {"on_each_member's_sign": {"agree": 3, "disagree": 0}, "on_each_pair's_order": {"agree": 3, "disagree": 0}, "mean_difference": -0.0633, "mean_absolute_difference_as_percent_of_the_mean_size": 3.9, "mean_absolute_difference_in_changes_between_members_as_percent_of_their_mean_size": 30.0}, "RPBE against r²SCAN": {"on_each_member's_sign": {"agree": 3, "disagree": 0}, "on_each_pair's_order": {"agree": 3, "disagree": 0}, "mean_difference": -0.223, "mean_absolute_difference_as_percent_of_the_mean_size": 7.5, "mean_absolute_difference_in_changes_between_members_as_percent_of_their_mean_size": 19.1}}}]}